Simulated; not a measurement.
{"formula": "Mn3Cr2Si3O12", "space_group": "Ia-3d", "property": "band gap", "method": {"name": "HSE06, without phonons or spin–orbit coupling", "program": "dft", "known_error": "In our tests on 44 magnetic insulators of 3d metals, HSE06 missed the measured gap, mostly an edge of absorption, by 0.7 eV on average, and was usually too wide."}, "notes": ["The least direct gap is taken within one spin.", "Excitations within a partly filled d shell can absorb light far below this gap.", "The remaining notes are on the crystal's structure and ground state.", "r²SCAN+U can choose the wrong magnetic order, or give one to a crystal that really has none."], "values": {"band_gap_eV": 4.6, "gap_type": "between opposite spins", "valence_top_at": "Γ", "conduction_bottom_at": "Γ", "least_direct_gap_eV": 4.68, "least_direct_gap_at": "Γ", "sizes_of_the_largest_moments_within_atomic_spheres_μB": {"Mn": 4.4, "Cr": 2.47}}, "structure": {"cell": {"a": 11.782}, "sites": [["Mn", "24c", 0.125, 0, 0.25], ["Cr", "16a", 0, 0, 0], ["Si", "24d", 0.375, 0, 0.25], ["O", "96h", 0.036, 0.0509, 0.6558]], "relaxed_in": "r²SCAN+U (U = 1.7 eV on Mn and 1 eV on Cr)", "starting_structure": "a calculated one from the Materials Project"}, "ground_state": {"method": "r²SCAN+U", "program": "dft", "energy_above_hull_meV_per_atom": 14, "band_gap_eV": 3.28, "magnetic_order": "ferromagnetic"}, "notes_on_the_results": {"notes": ["The valence top is in the majority spin, and the conduction bottom in the other."]}, "run_times": {"this_property": ["HSE06 single point (80 atoms, 2×2×2 k-mesh, spin-polarised): 48 s on 32 vCPUs (AMD EPYC)."]}}